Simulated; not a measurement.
{"formula": "C10H10N4O2S2", "space_group": "P-1", "property": "Bader charges", "method": {"name": "r²SCAN+rVV10, with Bader's analysis of the density", "program": "our DFT code", "known_error": "In our tests on over 100 crystals, our DFT code's and VASP's mean charges of an element differed by 0.01 e in the median, and by about 0.3 e at most, in perchlorates, where our DFT code's match a calculation with all the electrons."}, "notes": ["Sites are numbered by element in the order of the structure's list, and are given only where an element's atoms differ by 0.05 e or more.", "A Bader charge is not an oxidation state: in a salt it's usually smaller, and in an alloy it also counts how the atoms share the space.", "Our own script averages the atoms' charges, and gives any maximum of the density on a bond between two like atoms of a non-metal or metalloid to those atoms.", "The remaining notes are on the crystal's structure and ground state.", "In a crystal of molecules, the gap in r²SCAN+rVV10 was typically 35 to 45% narrower than by G₀W₀ in our tests."], "structure": {"cell": {"a": 6.908, "b": 8.23, "c": 10.885, "alpha": 74.77, "beta": 80.57, "gamma": 86.23}, "sites": [["C", "2i", 0.1366, 0.1625, 0.3547], ["C", "2i", 0.1568, 0.0129, 0.1762], ["C", "2i", 0.1731, 0.8389, 0.2043], ["C", "2i", 0.2105, 0.1163, 0.0516], ["C", "2i", 0.2447, 0.7622, 0.1061], ["C", "2i", 0.2479, 0.4155, 0.8597], ["C", "2i", 0.2777, 0.0364, 0.9537], ["C", "2i", 0.2936, 0.8618, 0.9812], ["C", "2i", 0.2927, 0.431, 0.4809], ["C", "2i", 0.363, 0.2496, 0.5028], ["H", "2i", 0.1295, 0.7655, 0.3022], ["H", "2i", 0.1098, 0.5728, 0.5579], ["H", "2i", 0.1461, 0.3697, 0.8106], ["H", "2i", 0.2599, 0.6262, 0.1271], ["H", "2i", 0.2292, 0.5517, 0.8427], ["H", "2i", 0.2718, 0.1668, 0.5828], ["H", "2i", 0.3193, 0.1099, 0.8556], ["H", "2i", 0.3468, 0.8035, 0.9033], ["H", "2i", 0.399, 0.3852, 0.8241], ["H", "2i", 0.5138, 0.242, 0.5226], ["O", "2i", 0.1553, 0.4533, 0.5761], ["O", "2i", 0.3559, 0.543, 0.3889], ["N", "2i", 0.0148, 0.7809, 0.5739], ["N", "2i", 0.064, 0.0885, 0.2755], ["N", "2i", 0.1351, 0.9005, 0.7003], ["N", "2i", 0.1782, 0.8238, 0.611], ["S", "2i", 0.1876, 0.3345, 0.0309], ["S", "2i", 0.3834, 0.1721, 0.3604]], "relaxed_in": "r²SCAN+rVV10", "starting_structure": "a measured one from the Crystallography Open Database"}, "values": {"mean_charges_e": {"C": 0.24, "H": 0.14, "O": -1.22, "N": -0.46, "S": 0.22}, "charges_of_unlike_sites_e": {"C1": 0.83, "C2": 0.32, "C3": 0.0, "C4": -0.17, "C5": -0.02, "C6": -0.14, "C7": 0.01, "C8": -0.02, "C9": 1.7, "C10": -0.12, "H1": 0.11, "H2": 0.63, "H3": 0.08, "H4": 0.07, "H5": 0.07, "H6": 0.11, "H7": 0.07, "H8": 0.07, "H9": 0.09, "H10": 0.15, "N1": -0.74, "N2": -0.91, "N3": -0.08, "N4": -0.1, "S1": 0.1, "S2": 0.34}, "mean_basin_volumes_Å3": {"C": 9.5, "H": 5.9, "O": 17.2, "N": 12.3, "S": 26.0}}, "ground_state": {"method": "r²SCAN+rVV10", "program": "our DFT code", "energy_above_hull_meV_per_atom": 277, "magnetic_order": "none"}, "notes_on_the_results": {"notes": ["The remaining notes are on the crystal's structure and ground state.", "Its volume ends 6% smaller than in the measured structure from which it began. The calculation leaves out thermal and zero-point expansion."]}, "run_times": {"this_property": ["Our DFT code, r²SCAN+rVV10 single point with Bader charges (56 atoms, 72 k-points): 41 s on 16 vCPUs (AMD EPYC)."]}}